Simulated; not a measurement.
{"material": "amorphous B₆₁Si₃₉ oxide", "family": "silicate glasses and oxynitrides", "design": {"base": "Si", "second": "B", "second_percent": 61, "third": null, "third_percent": 0, "fourth": null, "fourth_percent": 0, "nitrogen": 0}, "nominal_atomic_percent": {"B": 22.63, "O": 62.89, "Si": 14.47}, "method": "One cell of this glass, which learned potentials quenched from the melt and DFT then relaxed. One cell's values scatter about the glass's. Springs kept the hot anions from pairing. So fast a quench leaves more disorder than a real glass has, and the composition may really crystallise or unmix. VASP then calculated the cells in r²SCAN+rVV10 at one k-point, without spin. A cell counts as relaxed if no force is over 0.15 eV/Å. A learned potential proposes how the ions follow a strain or a field, and directions in which it slides are pinned. That can leave one cell's modulus a fifth too high. The moduli are Voigt's averages, an upper bound. Neighbours are counted within 1.32 times the cation's usual distance to its three nearest anions, and their means are over the cations. The mean bond length averages each kind of bond's median. The formation energy is from the elements' crystals and molecules, whose runs had their own cutoff and k-meshes, with no correction. The electrons' responses are plain r²SCAN's. The spectrum is of independent electrons on a finer mesh, with the empty bands raised by HSE06's shift. Tauc's line is fitted where α is 30,000 to 200,000 per cm, and no gap is given where it ends well below the cells' lowest transitions. The index is at 633 nm, from ε∞ in a finite field, with that spectrum's dispersion.", "check_against_measurements": {"summary": "Against measurements on dense films and bulk glasses of oxides and oxynitrides, this method's mean error, and its root-mean-square error in a change, were: density 1% low and 5% (45 cases); Young's modulus 18% low and 21% (29 cases); index 1% high and 3% (34 cases); dielectric constant κ 3% low and 37% (76 cases); Tauc gap 13% low and 23% (31 cases, and 1 with no value). Over amorphous materials of all sorts, they were 1% high and 2% for 50 bond lengths, and 1% high and 13% for 53 coordination numbers. No formation energy or thermal conductivity was compared.", "properties": {"density": {"bar": "met", "least_change_taken_as_resolved": "12%"}, "Young's modulus": {"bar": "missed, with an error in a change of 21% (23% among films), against a bar of 11% and 64% for predicting no change", "least_change_taken_as_resolved": "26%"}, "refractive index": {"bar": "missed, with an error in a change of 4.1% among films, against a bar of 3.5% and 19% for predicting no change", "least_change_taken_as_resolved": "7%"}, "dielectric constant κ": {"bar": "missed, with an error in a change of 37% (45% among films), against a bar of 15% and 90% for predicting no change", "least_change_taken_as_resolved": "57%"}, "Tauc gap": {"bar": "missed, with an error in a change of 23%, against a bar of 9% and 39% for predicting no change", "least_change_taken_as_resolved": "26%"}, "mean bond length": {"bar": "missed, with an error in a change of 2.7% among films, against a bar of 2% and 22% for predicting no change", "least_change_taken_as_resolved": "4%"}, "mean coordination number": {"bar": "missed, with an error in a change of 13% (15% among films), against a bar of 10% and 69% for predicting no change", "least_change_taken_as_resolved": "17%"}}}, "atoms_in_the_cell": {"B": 22, "O": 61, "Si": 14}, "density_g_per_cm3": 2.014, "mean_coordination": 3.361, "mean_bond_length_angstrom": 1.484, "formation_energy_ev_per_atom": -2.702, "static_dielectric_constant": 3.553, "refractive_index": 1.466, "tauc_gap_ev": 8.095, "electronic_dielectric_constant": 2.127, "hse06_gap_between_levels_at_gamma_ev": 7.466, "failures": ["It gave no elastic constants. They came out unstable, which this method's noise can cause."], "structure_from_the_learned_potential": {"cubic_cell_side_angstrom": 10.957, "positions_angstrom": {"B": [[9.343, 3.861, 9.876], [10.429, 4.537, 5.151], [7.298, 2.456, 9.543], [9.488, 0.73, 7.976], [7.211, 0.425, 8.123], [3.302, 8.184, 10.146], [1.672, 7.109, 8.583], [7.084, 0.794, 1.62], [5.495, 2.332, 2.902], [1.384, 7.429, 6.246], [5.368, 7.867, 7.769], [2.272, 3.844, 10.59], [8.651, 8.069, 10.516], [0.679, 5.7, 2.049], [9.604, 1.236, 1.17], [2.361, 1.534, 9.967], [0.402, 4.893, 9.167], [4.012, 5.332, 0.684], [10.048, 2.634, 6.56], [10.136, 3.714, 1.323], [9.169, 8.578, 3.249], [5.55, 4.059, 10.077]], "O": [[2.776, 4.926, 0.269], [1.99, 0.34, 10.493], [6.654, 1.846, 2.371], [1.096, 3.97, 9.903], [9.242, 1.569, 6.891], [5.3, 9.672, 5.091], [9.453, 4.197, 0.236], [10.402, 8.307, 2.736], [4.604, 8.959, 7.522], [1.859, 0.764, 2.081], [5.628, 5.817, 3.757], [9.86, 5.738, 4.818], [8.469, 10.921, 8.427], [7.482, 8.544, 0.073], [0.208, 7.872, 5.732], [0.335, 2.743, 7.135], [6.369, 10.589, 1.469], [0.04, 4.484, 2.05], [8.273, 9.279, 2.521], [4.065, 6.261, 1.656], [1.787, 7.88, 7.489], [6.719, 8.036, 7.877], [3.37, 4.58, 4.385], [1.308, 0.399, 6.514], [3.954, 0.373, 6.646], [2.778, 1.242, 4.461], [2.678, 9.634, 5.087], [5.366, 4.616, 6.153], [6.067, 7.962, 2.175], [6.509, 10.813, 7.132], [3.963, 7.81, 3.69], [0.472, 6.632, 1.069], [8.972, 7.089, 6.895], [0.803, 4.31, 4.973], [2.151, 6.497, 5.626], [5.601, 3.214, 3.937], [0.949, 5.959, 8.532], [4.328, 8.708, 10.547], [8.307, 0.869, 0.999], [10.004, 2.424, 1.723], [6.69, 1.468, 8.84], [10.035, 4.608, 8.96], [8.849, 8.157, 4.503], [9.618, 3.563, 5.672], [2.807, 2.593, 10.733], [1.197, 9.285, 1.03], [7.166, 5.479, 7.961], [10.716, 0.632, 8.56], [8.641, 7.194, 9.467], [5.159, 4.855, 0.15], [8.616, 2.793, 9.393], [1.526, 5.991, 3.074], [2.238, 7.52, 9.778], [3.942, 10.37, 2.932], [10.561, 0.352, 0.776], [5.067, 4.184, 8.79], [6.542, 3.199, 10.399], [2.245, 1.721, 8.625], [4.265, 1.969, 2.4], [9.856, 8.433, 0.081], [4.787, 6.621, 7.805]], "Si": [[1.167, 10.903, 0.879], [7.899, 6.936, 8.064], [9.716, 7.207, 5.483], [1.958, 5.348, 4.495], [5.124, 10.21, 6.627], [3.996, 9.328, 4.165], [0.953, 1.373, 7.743], [7.011, 9.096, 1.524], [4.987, 6.948, 2.782], [3.215, 0.87, 2.937], [5.587, 5.204, 7.637], [0.014, 8.182, 1.213], [4.98, 4.56, 4.574], [2.651, 0.196, 5.69]]}}, "structure_relaxed_by_dft": {"cubic_cell_side_angstrom": 10.983, "positions_angstrom": {"B": [[9.36, 3.891, 9.899], [10.473, 4.56, 5.165], [7.312, 2.472, 9.573], [9.509, 0.738, 7.991], [7.224, 0.425, 8.149], [3.316, 8.224, 10.197], [1.703, 7.129, 8.605], [7.107, 0.789, 1.622], [5.512, 2.33, 2.904], [1.4, 7.456, 6.263], [5.391, 7.883, 7.775], [2.254, 3.846, 10.638], [8.667, 8.081, 10.541], [0.689, 5.705, 2.053], [9.634, 1.232, 1.155], [2.358, 1.534, 9.988], [0.402, 4.922, 9.189], [3.991, 5.337, 0.705], [10.068, 2.661, 6.585], [10.162, 3.731, 1.313], [9.196, 8.597, 3.258], [5.54, 4.075, 10.091]], "O": [[2.746, 4.91, 0.337], [1.986, 0.332, 10.504], [6.672, 1.845, 2.37], [1.097, 3.993, 9.922], [9.255, 1.601, 6.923], [5.295, 9.681, 5.126], [9.479, 4.232, 0.233], [10.43, 8.328, 2.732], [4.621, 8.984, 7.567], [1.879, 0.732, 2.069], [5.644, 5.831, 3.756], [9.927, 5.774, 4.83], [8.49, 10.947, 8.432], [7.5, 8.558, 0.08], [0.212, 7.912, 5.781], [0.332, 2.764, 7.163], [6.39, 10.609, 1.478], [0.037, 4.494, 2.056], [8.285, 9.283, 2.53], [4.073, 6.279, 1.664], [1.831, 7.892, 7.506], [6.745, 8.047, 7.864], [3.39, 4.598, 4.394], [1.304, 0.424, 6.516], [3.944, 0.363, 6.662], [2.784, 1.224, 4.457], [2.673, 9.65, 5.101], [5.387, 4.636, 6.155], [6.075, 7.979, 2.175], [6.505, 10.847, 7.162], [3.976, 7.821, 3.709], [0.481, 6.644, 1.076], [9.0, 7.086, 6.908], [0.82, 4.317, 4.981], [2.145, 6.517, 5.624], [5.611, 3.224, 3.933], [0.952, 5.994, 8.567], [4.317, 8.771, 10.629], [8.333, 0.857, 1.001], [10.041, 2.429, 1.678], [6.716, 1.466, 8.882], [10.058, 4.639, 8.983], [8.892, 8.182, 4.521], [9.649, 3.597, 5.694], [2.79, 2.592, 10.765], [1.2, 9.292, 1.013], [7.18, 5.491, 7.986], [10.743, 0.645, 8.574], [8.647, 7.215, 9.483], [5.12, 4.863, 0.133], [8.631, 2.82, 9.428], [1.546, 5.991, 3.073], [2.285, 7.527, 9.8], [3.952, 10.374, 2.948], [10.594, 0.339, 0.776], [5.068, 4.206, 8.798], [6.542, 3.225, 10.411], [2.244, 1.727, 8.644], [4.28, 1.952, 2.411], [9.877, 8.426, 0.086], [4.808, 6.637, 7.809]], "Si": [[1.171, 10.911, 0.864], [7.923, 6.947, 8.074], [9.756, 7.235, 5.505], [1.973, 5.358, 4.499], [5.125, 10.235, 6.658], [3.999, 9.337, 4.187], [0.954, 1.386, 7.756], [7.024, 9.113, 1.53], [4.995, 6.966, 2.787], [3.228, 0.849, 2.935], [5.603, 5.213, 7.645], [0.016, 8.191, 1.21], [5.001, 4.572, 4.577], [2.646, 0.192, 5.698]]}}, "run_times": ["melt and quench on the learned potential PET-MAD-S 1.6 (with VASP's single points, to correct its pressure), 6 runs (97 atoms): 5,304 to 7,384 s each on 4 vCPUs (AMD EPYC, Intel Xeon).", "r²SCAN+rVV10 relaxation in VASP, 6 runs (97 atoms): 301 to 951 s each on 16 vCPUs (AMD EPYC, Intel Xeon).", "r²SCAN response to a field in VASP, 4 runs (97 atoms): 730 to 1,485 s each on 16 vCPUs (AMD EPYC, Intel Xeon).", "r²SCAN+rVV10 force constants in VASP, 4 runs (97 atoms): 496 to 695 s each on 16 vCPUs (AMD EPYC).", "r²SCAN+rVV10 elastic constants in VASP, 5 runs (97 atoms): 754 to 1,150 s each on 16 vCPUs (AMD EPYC, Intel Xeon).", "HSE06 levels in VASP, 4 runs (97 atoms): 75 to 138 s each on 16 vCPUs (AMD EPYC, Intel Xeon).", "r²SCAN optical spectrum in VASP, 4 runs (97 atoms): 345 to 679 s each on 16 vCPUs (AMD EPYC, Intel Xeon).", "r²SCAN response to a field in VASP (again, by damped steps, as the Born charges had missed their sum rule), 3 runs (97 atoms): 913 to 1,903 s each on 16 vCPUs (AMD EPYC, Intel Xeon).", "r²SCAN+rVV10 elastic constants in VASP, with no result: 656 s on 16 vCPUs (AMD EPYC)."]}